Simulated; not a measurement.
{"formula": "Ba2AlSi", "space_group": "Amm2", "property": "orbital make-up of the electronic states", "method": {"name": "r²SCAN, with Löwdin's projections of the states", "program": "our DFT code", "known_error": "In our tests on 61 crystals, our DFT code and VASP agreed within 0.05 eV on a centre and 1 point on a share nine times in ten, but another choice of orbitals often changes a share by 10 to 60% of itself, and typically moves a centre by 0.1 eV, or by 0.3 for an early metal's d and 0.7 for a metal's p."}, "notes": ["Our DFT code projects the states on free atoms' orbitals, made orthogonal by Löwdin's method, and our own script averages over energy, so counts and shares are approximate.", "A shell's centre is the mean energy of the middle 80% of its filled states, over all its element's atoms, and its marks are the means around their 10% and 90% points. Its count includes its share of the bonds, so a formally empty shell has one too.", "Energies are from the Fermi level, and states are counted down to −17 eV. A shell may have gaps between its marks, so its centre is a mean and needn't be a level. Weight in a distant band can pull a mark far out, and the centre too.", "Densities of states are of both spins, and are converged to about 5%, except beside narrow peaks and in dips. Those at the Fermi level are averaged over about 0.1 eV, so beside a steep edge they take in its tail.", "The rest of the states lies in shells that aren't named, such as most elements' outer s, or in no orbital, as between the atoms. Most metals' empty p shells aren't projected on, so their neighbours' counts and shares take in part of that weight.", "The empty d shell of Ba is projected on for the shares, and not for the counts.", "The d shell of Ba is wide enough to take in part of the neighbours' states, so its weight at the Fermi level can be too high.", "These states are calculated without spin–orbit coupling, which would split Ba 5p."], "caution": "The crystal's structure or ground state is in some doubt; see the notes after the results.", "values": {"filled_shells": {"Ba 5p": {"electrons_per_atom": 6.0, "centre_eV": -14.06, "lower_mark_eV": -14.3, "upper_mark_eV": -13.8}, "Al 3p": {"electrons_per_atom": 2.7, "centre_eV": -1.96, "lower_mark_eV": -8.0, "upper_mark_eV": -0.4}, "Si 3p": {"electrons_per_atom": 3.8, "centre_eV": -1.74, "lower_mark_eV": -4.5, "upper_mark_eV": -0.6}}, "states_at_the_fermi_level_per_eV_per_atom": 0.36, "mean_states_per_eV_per_atom_in_ranges_from_the_fermi_level": {"−1.5 to 0 eV": 0.69, "−0.3 to 0 eV": 0.32, "0 to 0.3 eV": 0.53, "0 to 1.5 eV": 0.75}, "shares_at_the_fermi_level_percent": {"Ba 5d": 57, "Al 3p": 26, "Si 3p": 8, "the rest": 9}, "states_at_the_fermi_level_per_eV_per_atom_of_its_element": {"Ba 5d": 0.41, "Al 3p": 0.37, "Si 3p": 0.12}}, "structure": {"cell": {"a": 4.329, "b": 5.08, "c": 12.651}, "sites": [["Ba", "2a", 0, 0, 0], ["Ba", "2b", 0.5, 0, 0.281], ["Al", "2a", 0, 0, 0.6924], ["Si", "2b", 0.5, 0, 0.5799]], "relaxed_in": "r²SCAN", "starting_structure": "a calculated one from the Alexandria database"}, "ground_state": {"method": "r²SCAN", "program": "our DFT code", "energy_above_hull_meV_per_atom": 34, "magnetic_order": "ferromagnetic", "kind_of_order_is_decided_in_this_method": false}, "notes_on_the_results": {"notes": ["Within 1.5 eV of the Fermi level the density of states, per eV and atom and averaged over about 0.1 eV, is highest (1.21) at −0.60 eV. It stays above half of that from −0.97 to −0.43 eV. Within 1.5 eV of the Fermi level it is lowest (0.29) at −0.25 eV.", "The remaining notes are on the crystal's structure and ground state.", "The magnetic order is undecided, since no order with opposed spins was tried. DFT often gives a metal weak moments that the real one lacks, so this one's may not be real."]}, "run_times": {"this_property": ["Our DFT code, r²SCAN single point with density of states, 4 runs (4 atoms, 2,940-point k-mesh for the density of states, spin-polarised): from 40 s (8×8×8 k-mesh) to 80 s (1,872 k-points) on 16 vCPUs (AMD EPYC), summing to 4.0 min.", "Of these, the runs added for the analysis of the shells (methods run: r²SCAN) used 34 vCPU-minutes.", "Of these, the runs added for the analysis of the Fermi level (methods run: r²SCAN) used 29 vCPU-minutes.", "A calculation may also rest on runs that weren't added for it."]}}